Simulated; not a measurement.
{"formula": "Na2ZnGe2Se6", "space_group": "I4/mcm", "property": "relaxed structure and ground state", "method": {"name": "optB86b-vdW", "program": "VASP 6.6.1", "in_general": "The crystal is relaxed with density functional theory in VASP, a plane-wave PAW code, using optB86b-vdW, a nonlocal van der Waals functional, with spin. DFT starts from a learned potential's guess (PET-MAD or PET-OMat) where that lies near the starting structure, and from the starting structure too where the guess goes far. A few collinear magnetic orders are tried wherever a moment survives, and the relaxation keeps the starting symmetry unless such an order lowers it. All this is at 0 K, for perfectly ordered crystals, without zero-point energy, spin–orbit coupling or a Hubbard U. VASP gives the energies, forces and stresses, and our own optimiser moves the atoms and the cell, with the stress corrected for the finite cutoff."}, "values": {"volume_Å3_per_atom": 25.78, "density_g_per_cm3": 4.28, "formation_energy_eV_per_atom": -0.606, "band_gap_eV": 1.15, "least_direct_gap_eV": 1.25, "magnetic_order": "none"}, "structure": {"cell": {"a": 7.761, "c": 18.833}, "sites": [["Na", "8f", 0, 0, 0.1138], ["Zn", "4b", 0, 0.5, 0.25], ["Ge", "8g", 0, 0.5, 0.0858], ["Se", "8h", 0.1662, 0.6662, 0], ["Se", "16l", 0.171, 0.671, 0.3377]], "relaxed_in": "optB86b-vdW", "starting_structure": "a measured one from the Crystallography Open Database", "before_relaxation": {"space_group": "I4/mcm", "cell": {"a": 7.757, "c": 18.734}, "sites": [["Na", "8f", 0, 0, 0.1171], ["Zn", "4b", 0, 0.5, 0.25], ["Ge", "8g", 0, 0.5, 0.0853], ["Se", "8h", 0.1623, 0.6623, 0], ["Se", "16l", 0.1683, 0.6683, 0.3386]]}}, "measured": ["Measured at an unlisted temperature: a = 7.757 Å and c = 18.734 Å (Zhou et al., Dalton Transactions, 2016; COD 7038847). The relaxed volume is 0.6% larger. In the measured cell, the relaxed fractional coordinates put every atom within 0.07 Å of its measured place."], "notes_on_the_results": {"notes": ["Relaxed Na₂ZnGe₂Se₆: space group I4/mcm, 22 atoms in the primitive cell, 25.78 Å³ per atom, 4.28 g/cm³", "Neighbours: Na has 8 Se (4 at 3.02 and 4 at 3.60 Å). Zn has 4 Se at 2.50 Å [ZnSe₄ tetrahedron, angles 97 to 116°]. Ge has 4 Se (2 at 2.37 and 2 at 2.44 Å) [GeSe₄ tetrahedron, angles 97 to 114°]. Se1 has 2 Ge at 2.44 Å (83° apart) and 4 Na at 3.60 Å. Se2 has 1 Ge at 2.37 Å, 1 Zn at 2.50 Å (Ge–Se–Zn 79°) and 2 Na at 3.02 Å. The shortest Zn–Ge distance is 3.09 Å, Ge–Ge 3.23 Å and Na–Ge 3.92 Å.", "Formation energy: −0.606 eV per atom, from bcc Na (space group Im-3m), hcp Zn (space group P6_3/mmc), Ge (space group Fd-3m) and trigonal Se (space group P3_121).", "Magnetism: no moments survive from a start with parallel spins.", "Band gap (optB86b-vdW): 1.15 eV, indirect, from a point near k = (0.22, 0.22, 0) to the zone-boundary point k = (0, 0, 1). The least direct gap is 1.25 eV, at the zone-boundary point k = (0, 0, 1). Here k is in the reciprocal axes of the conventional cell."]}, "run_times": {"this_calculation": ["VASP, optB86b-vdW single point, 2 runs (22 atoms): 59 s (9 k-points, spin-polarised, light settings) and 1.7 min (32 k-points) on 32 vCPUs.", "The learned potential PET-OMat, finite-difference Hessian to precondition DFT's relaxation (22 atoms): 12 s on 4 vCPUs (Intel Xeon).", "VASP, optB86b-vdW relaxation (22 atoms, 9 k-points, 3 steps): 2.4 min on 32 vCPUs (Intel Xeon).", "VASP, optB86b-vdW single point with band energies (22 atoms, 3×3×3 k-mesh, bands at 57 k-points): 6.5 min on 32 vCPUs (Intel Xeon).", "Together these used 6.2 vCPU-hours."]}}